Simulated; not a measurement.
{"formula": "SrTbCuS3", "space_group": "Cmcm", "property": "band gap", "method": {"name": "HSE06, without phonons or spin–orbit coupling", "program": "our DFT code", "known_error": "In our tests on 80 compounds of Cu or Ag, HSE06 missed the measured gap by 0.35 eV on average, and was usually too narrow."}, "notes": ["Real 4f levels can lie within the gap, and absorb light below it.", "Coordinates of k are in the reciprocal axes of the conventional cell.", "The remaining notes are on the crystal's structure and ground state.", "Tb is calculated as trivalent, with its 4f electrons held in the core, so their moment and levels are left out. Its PAW file is pslibrary's, regenerated with an added f projector that was set by agreement with VASP."], "values": {"band_gap_eV": 2.2, "gap_type": "indirect", "valence_top_at": "Γ", "conduction_bottom_at": "zone-boundary point k = (0, 1, 0)", "least_direct_gap_eV": 2.42, "least_direct_gap_at": "zone-boundary point k = (0, 1, 0)"}, "structure": {"cell": {"a": 3.94, "b": 13.015, "c": 10.248}, "sites": [["Sr", "4c", 0, 0.2515, 0.25], ["Tb", "4a", 0, 0, 0], ["Cu", "4c", 0, 0.5274, 0.25], ["S", "4c", 0, 0.9241, 0.25], ["S", "8f", 0, 0.3635, 0.571]], "relaxed_in": "r²SCAN", "starting_structure": "a calculated one from the Alexandria database"}, "ground_state": {"method": "r²SCAN", "program": "our DFT code", "energy_above_hull_meV_per_atom": 0, "band_gap_eV": 1.52, "magnetic_order_without_4f_moments": "none"}, "run_times": {"this_property": ["Our DFT code, HSE06 single point (12 atoms, 48 k-points): 55 s on 16 vCPUs (Intel Xeon)."]}}